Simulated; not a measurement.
{"formula": "AgTe2S4", "space_group": "C2/m", "property": "plasma frequency and Fermi velocity", "method": {"name": "r²SCAN+rVV10", "program": "The DFT code and BoltzTraP2 26.3.1", "known_error": "In our tests on 28 metals, its plasma frequencies missed the measured ones by 13% in the median and were mostly too high, most of all in the magnets Fe and FeSn, at 1.7 and 2.6 times the measured."}, "notes": ["BoltzTraP2 interpolated the bands from 433 irreducible k-points. The sums over the Fermi surface are at 300 K, without spin–orbit coupling. The plasma frequency is Drude's, unscreened. All electrons are taken to have one mean free path λ, which isn't calculated. Correlations that make electrons heavier are left out.", "The remaining notes are on the crystal's structure and ground state.", "r²SCAN+rVV10 puts Cu's and Ag's filled d levels too high, so such a compound's gap is typically 0.6 to 1.1 eV too narrow, and can close."], "caution": "Some of these results are doubtful; see the notes after them.", "values": {"plasma_frequency_eV": 0.46, "rms_fermi_velocity_1e5_m_per_s": 2.67, "resistivity_times_mean_free_path_1e-16_ohm_m2": 781, "lowest_plasma_frequency_eV": 0.35, "highest_plasma_frequency_eV": 0.59, "resistivity_times_mean_free_path_along_best_axis_1e-16_ohm_m2": 472, "resistivity_times_mean_free_path_along_worst_axis_1e-16_ohm_m2": null}, "structure": {"cell": {"a": 14.008, "b": 7.582, "c": 7.349, "beta": 110.97}, "sites": [["Ag", "4i", 0.4378, 0, 0.7878], ["Te", "2a", 0, 0, 0], ["Te", "2c", 0, 0, 0.5], ["Te", "4e", 0.25, 0.25, 0], ["S", "4i", 0.2041, 0, 0.2188], ["S", "4i", 0.263, 0, 0.7604], ["S", "8j", 0.0453, 0.2441, 0.7782]], "relaxed_in": "r²SCAN+rVV10", "starting_structure": "a calculated one from the Alexandria database"}, "ground_state": {"method": "r²SCAN+rVV10", "program": "dft", "energy_above_hull_meV_per_atom": 133, "magnetic_order": "none"}, "notes_on_the_results": {"notes": ["The plasma frequency is 0.59 eV at 3° from the normal to the bc plane, 0.40 along b and 0.35 at 3° from c, with a root mean square of 0.46. On their own k-mesh, these sums have 0.030 states per eV and atom at the Fermi level.", "The resistivity times λ is 472 × 10⁻¹⁶ Ω m² at 12° from the normal to the bc plane, 1100 along b and 1200 at 12° from c, with a harmonic mean of 781. A product of over 999 isn't given as a value, since it is only rough, and the k-mesh's noise can make it far too low.", "In this method it has few carriers, whose number rests on a slight overlap of the bands, so these figures are only rough."]}, "run_times": {"this_property": ["r²SCAN+rVV10 single point with band energies, 5 runs (14 atoms, 135 k-points): from 18 s (bands at 67 k-points) to 62 s (bands at 320 k-points) on 16 vCPUs (AMD EPYC), summing to 3.2 min.", "BoltzTraP2, band interpolation and Boltzmann transport, 3 runs (14 atoms, 4 bands): from 2 s (67 irreducible k-points) to 4 s (433 irreducible k-points) on 4 vCPUs (Intel Xeon), summing to 8 s.", "Together these used 52 vCPU-minutes."]}}